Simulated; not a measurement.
{"formula": "La3Fe2Ge7", "space_group": "Cmmm", "property": "Bader charges", "method": {"name": "r²SCAN, with Bader's analysis of the density", "program": "our DFT code", "known_error": "In our tests on over 100 crystals, our DFT code's and VASP's mean charges of an element differed by 0.01 e in the median, and by about 0.3 e at most, in perchlorates, where our DFT code's match a calculation with all the electrons."}, "notes": ["Sites are numbered by element in the order of the structure's list, and are given only where an element's atoms differ by 0.05 e or more.", "A Bader charge is not an oxidation state: in a salt it's usually smaller, and in an alloy it also counts how the atoms share the space.", "Our own script averages the atoms' charges, and gives any maximum of the density on a bond between two like atoms of a non-metal or metalloid to those atoms.", "Electrons between the atoms, as in an electride, count as an atom's unless the density has a maximum there.", "The remaining notes are on the crystal's structure and ground state.", "r²SCAN puts the magnetic metals Cr, Fe and Co too low in energy beside many of their compounds, so one that has been made can seem unstable, most of all where that element is among its competing phases.", "A non-collinear magnetic order, of which none was calculated, may be lower.", "r²SCAN can give a metal moments that are too large, or that the real one lacks, and can choose the wrong order."], "values": {"mean_charges_e": {"La": 1.46, "Fe": -0.05, "Ge": -0.61}, "charges_of_unlike_sites_e": {"La1": 1.41, "La2": 1.49, "Ge1": -0.44, "Ge2": -0.91, "Ge3": -0.48, "Ge4": -0.53}, "mean_basin_volumes_Å3": {"La": 21.6, "Fe": 14.1, "Ge": 22.1}}, "structure": {"cell": {"a": 4.342, "b": 25.861, "c": 4.418}, "sites": [["La", "2a", 0, 0, 0], ["La", "4j", 0, 0.3162, 0.5], ["Fe", "4i", 0, 0.1273, 0], ["Ge", "2c", 0.5, 0, 0.5], ["Ge", "4i", 0, 0.2202, 0], ["Ge", "4i", 0, 0.4112, 0], ["Ge", "4j", 0, 0.0893, 0.5]], "relaxed_in": "r²SCAN", "starting_structure": "a calculated one from the Alexandria database"}, "ground_state": {"method": "r²SCAN", "program": "our DFT code", "energy_above_hull_meV_per_atom": 62, "magnetic_order": "antiferromagnetic"}, "run_times": {"this_property": ["Our DFT code, r²SCAN single point with Bader charges (24 atoms, 180 k-points, spin-polarised): 84 s on 16 vCPUs (AMD EPYC)."]}}